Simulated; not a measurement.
{"what": "The passage of one Al atom through graphene with a divacancy whose 4 rim atoms each carry one H.", "series": ["Metals through graphene with a divacancy whose 4 rim atoms each carry one H (the metal changes)", "Al through openings in graphene (the opening changes)"], "method": "Plane-wave PAW DFT in our DFT code, with a smooth cutoff about 510 eV, Gaussian smearing of 0.05 eV, a dipole correction and a search for lower electronic states at each minimum and top. Structures, and every value that names no other method, are from r²SCAN+rVV10 on a shifted 2×2 k-mesh, at its own lattice constant. The values of HSE06+rVV10, rev-vdW-DF2, RPBE are single points at those structures, and not their own minima or saddles. HSE06's rVV10 has our DFT code's own fitted damping. RPBE has no dispersion. Each value under energies includes the change that r²SCAN+rVV10 gave on a shifted 4×4 k-mesh. The periodic cell is neutral, with one guest, and the sheet free-standing, with no substrate, metal film or field. Energies are static, with no zero-point or thermal terms, and with collinear spin and no spin–orbit coupling.", "search": "The learned potential PET-MAD-S 1.6 proposed the structures: it dropped the atom on up to ten spots of each face (or of one, where they're alike) and put it at 16 random places in the sheet, all within 2.5 Å of the defect's middle, and relaxed 4 ways through, of which 1 had its minima relaxed in DFT. The minima and tops given here were then relaxed in r²SCAN+rVV10, with every atom free and the cell fixed, the tops by a climbing elastic band. The atom was also dropped into the widest channel in r²SCAN+rVV10 itself. The path is the lowest over all those hops, which may be joined through copies by symmetry. Hops that looked far lower than the highest weren't climbed. No path was tried on which the atom stays behind in place of one of the sheet's, so a lower route may exist. The landings and the path were chosen on the coarser k-mesh. In choosing the deepest minimum, one more within 0.15 eV of the lowest was also compared on the finer one.", "lab_check": "The barriers are unchecked, as we found no measured one for a metal's passage through a known opening. Against related measurements, mostly on supported sheets or bulk crystals, r²SCAN+rVV10 missed two of our marks. Taking a top under the free atom's energy plus 0.3 eV as passable, it gave 4 of 5 reported outcomes (3 of them inferred with DFT's help), but not the only one that was blocked, Au at bilayer silica. For K on graphene it gave a binding 46% (0.46 eV) stronger, and a height just over 7% lower, than those on graphite, against marks of 25% and 7%. It met our marks on 6 bond lengths in graphene's holes (1.2% off on average; 4 are EXAFS fits of N-doped carbon powders) and on adatoms' sites and magnetism (5 of 6 right, but not Co's site).", "known_errors": "The search can miss a lower path or minimum. A second one, with other random starts and twice the effort, moved 5 of 58 random cases' barriers by over 0.1 eV: one down by 0.4 eV (53%), and four up by 8 to 14%. Another learned potential led DFT to a barrier over 0.1 eV lower in 2 of 27 (by 4 to 5%), and to such a deeper minimum in 1 of 28 (by 7% of its binding). Cells about twice as large moved 10 barriers by 0.05 eV on average (1.5% of their mean, but 45% of the smallest), and their binding energies by up to 7%, though the cases that depend most on the k-mesh weren't among them. In 4 cases VASP, on the same structures, differed by up to 0.02 eV in the barrier (at most 8%) and up to 0.13 eV in the binding energy (29% of that one).", "definitions": "A minimum counts if the guest has pulled none of the sheet's atoms from its place and lies within 3.3 Å of the defect's axis, or else only where no other was found. A landing is the lowest such one that an atom dropped from that side relaxed into, which can lie within the sheet, or at which the proposed paths stopped at over 0.5 Å from the middle on that side, if the way from there has the same top. A barrier is the path's top over that landing, so it leaves out the energy to get away again afterwards. The binding energy is the free atom's and the empty sheet's, less that of the deepest minimum that counts, which needn't lie on the path. A height is over the sheet's middle plane, as that lies about the atom. The solid metal is fcc Al.", "empty_sheet": {"cell": "C70H4", "unstrained_lattice_constant_A": 2.455, "faces_are_alike": true, "widest_straight_channel_radius_to_the_nuclei_A": 1.35, "buckling_A": 1.16, "cell_moment_muB": {"r²SCAN+rVV10": 0.0, "HSE06+rVV10": 0.0, "rev-vdW-DF2": 0.0, "RPBE": 0.0}, "work_function_of_the_upper_face_eV": 4.27, "about": "This is the lowest form that was found from starts near the plain cut. One whose atoms have hopped to other sites could be lower.", "largest_move_as_the_opening_relaxed_A": 1.48}, "free_atom_moment_muB": {"r²SCAN+rVV10": 1.0, "HSE06+rVV10": 1.0, "rev-vdW-DF2": 1.0, "RPBE": 1.0}, "energies": {"barrier_from_above_eV": {"r²SCAN+rVV10": 1.55, "HSE06+rVV10": 1.77, "rev-vdW-DF2": 1.74, "RPBE": 1.57}, "binding_energy_eV": {"r²SCAN+rVV10": 1.33, "HSE06+rVV10": 1.41, "rev-vdW-DF2": 1.29, "RPBE": 0.75}, "top_over_the_free_atom_eV": {"r²SCAN+rVV10": 0.23, "HSE06+rVV10": 0.37, "rev-vdW-DF2": 0.45, "RPBE": 0.81}, "deepest_minimum_over_the_solid_metal_eV": {"r²SCAN+rVV10": 2.41}, "top_over_the_solid_metal_eV": {"r²SCAN+rVV10": 3.96}, "deepest_minimum_over_an_adatom_on_the_perfect_sheet_eV": {"r²SCAN+rVV10": -0.26, "HSE06+rVV10": -0.27, "rev-vdW-DF2": -0.15, "RPBE": -0.1}, "top_over_an_adatom_on_the_perfect_sheet_eV": {"r²SCAN+rVV10": 1.3, "HSE06+rVV10": 1.5, "rev-vdW-DF2": 1.59, "RPBE": 1.46}}, "agreement": {"barrier_from_above": "The 4 functionals span 0.22 eV (14% of r²SCAN+rVV10's value), and agree on the sign.", "binding_energy": "The 4 functionals span 0.66 eV (50% of r²SCAN+rVV10's value), and agree on the sign.", "top_over_the_free_atom": "The 4 functionals span 0.58 eV (252% of r²SCAN+rVV10's value), and agree on the sign."}, "rates": {"about": "log₁₀ of the passages a second of an atom at the upper landing, by Arrhenius's law with an assumed, and not calculated, attempt frequency of 10¹³ per second. It leaves out getting away on the far side, and the atom's leaving by easier ways.", "at_100_C": {"r²SCAN+rVV10": -7.9, "HSE06+rVV10": -10.9, "rev-vdW-DF2": -10.5, "RPBE": -8.2, "spread_in_decades": 3.0}, "at_400_C": {"r²SCAN+rVV10": 1.4, "HSE06+rVV10": -0.3, "rev-vdW-DF2": 0.0, "RPBE": 1.2, "spread_in_decades": 1.6}}, "landing_from_above": {"height_A": 1.94, "nearest_neighbours_A": {"C": [2.32, 2.32, 2.5, 2.51]}, "guest_hirshfeld_moment_muB": 0.14, "guest_bader_charge_e": 0.79, "largest_move_of_a_sheet_atom_A": 0.16, "cell_moment_muB": {"r²SCAN+rVV10": 1.0, "HSE06+rVV10": 1.0, "rev-vdW-DF2": 0.93, "RPBE": 0.98}, "work_function_of_the_upper_face_eV": 4.17}, "top_of_the_path": {"height_A": 0.75, "nearest_neighbours_A": {"H": [1.82, 1.83], "C": [1.98, 1.99]}, "guest_hirshfeld_moment_muB": 0.54, "guest_bader_charge_e": 1.85, "largest_move_of_a_sheet_atom_A": 0.76, "cell_moment_muB": {"r²SCAN+rVV10": 1.0, "HSE06+rVV10": 1.0, "rev-vdW-DF2": 1.0, "RPBE": 1.0}, "work_function_of_the_upper_face_eV": 4.18, "energy_of_bending_the_sheet_alone_eV": 3.1}, "path": {"about": "From above to below, in r²SCAN+rVV10, without the finer mesh. Energies count from the landing from above, and the images' include the smearing's entropy.", "steps": [{"minimum_eV": 0.0, "height_A": 1.94, "nearest_neighbours_A": {"C": [2.32, 2.32, 2.5, 2.51]}}, {"hop": "climbed", "top_eV": 1.57, "images_height_A": [1.94, 1.58, 0.75, 0.12, -0.29], "images_eV": [0.0, 0.52, 1.57, 0.51, 0.5], "images_cell_moment_muB": [1.0, 1.0, 1.0, 0.0, 0.0]}, {"minimum_eV": 0.5, "height_A": -0.29, "nearest_neighbours_A": {"C": [1.99, 1.99, 2.08, 2.09]}}, {"hop": "climbed", "top_eV": 1.57, "images_height_A": [-0.29, -0.75, -1.18, -1.73, -1.94], "images_eV": [0.5, 1.57, 1.21, 0.24, 0.0], "images_cell_moment_muB": [0.9, 1.0, 1.0, 1.0, 1.0]}, {"minimum_eV": 0.0, "height_A": -1.94, "nearest_neighbours_A": {"C": [2.32, 2.32, 2.5, 2.51]}}], "crosses_this_far_from_the_axis_A": 0.0}, "structures": {"about": "Cartesian positions in Å, from r²SCAN+rVV10, of the guest and of 24 of the sheet's atoms about its way.", "cell": [[14.728, 0.0, 0.0], [-7.364, 12.755, 0.0], [0.0, 0.0, 14.0]], "empty": ["C -1.83 2.49 0.25", "C -0.61 1.87 0.58", "C 1.84 -3.91 -0.16", "C 0.61 -1.87 -0.58", "C 1.83 -2.49 -0.25", "C 1.92 0.40 0.58", "C 3.07 -0.34 0.25", "C 0.61 2.52 0.52", "C 1.87 1.79 0.52", "C 0.62 3.92 0.30", "C 3.05 -1.76 0.00", "C 3.08 2.50 0.30", "C -4.30 -0.36 -0.16", "C -3.08 -2.50 -0.30", "C -3.07 0.34 -0.25", "C -1.92 -0.40 -0.58", "C -3.05 1.76 0.00", "C -0.62 -3.92 -0.30", "C -1.87 -1.79 -0.52", "C -0.61 -2.52 -0.52", "H -1.04 0.14 -0.86", "H -0.64 0.83 0.86", "H 1.04 -0.14 0.86", "H 0.64 -0.83 -0.86"], "landing_from_above": ["Al -0.93 -1.61 1.55", "C -1.82 2.49 0.29", "C -0.60 1.89 0.62", "C 1.83 -3.90 -0.15", "C 0.59 -1.84 -0.43", "C 1.82 -2.48 -0.15", "C 1.94 0.43 0.62", "C 3.07 -0.33 0.30", "C 0.63 2.54 0.55", "C 1.89 1.81 0.55", "C 0.63 3.93 0.30", "C 3.04 -1.76 0.08", "C 3.09 2.51 0.31", "C -4.30 -0.36 -0.15", "C -3.10 -2.52 -0.39", "C -3.06 0.34 -0.16", "C -1.89 -0.41 -0.43", "C -3.04 1.75 0.07", "C -0.63 -3.95 -0.39", "C -1.89 -1.82 -0.55", "C -0.63 -2.54 -0.55", "H -1.01 0.13 -0.74", "H -0.60 0.86 0.92", "H 1.04 -0.09 0.92", "H 0.62 -0.81 -0.74"], "top_of_the_path": ["Al -0.25 -0.41 0.65", "C -1.82 2.49 0.37", "C -0.60 1.89 0.77", "C 1.84 -3.89 -0.17", "C 0.60 -1.77 -0.53", "C 1.83 -2.48 -0.15", "C 1.95 0.43 0.78", "C 3.07 -0.34 0.38", "C 0.64 2.55 0.66", "C 1.89 1.83 0.67", "C 0.63 3.93 0.33", "C 3.03 -1.77 0.15", "C 3.09 2.51 0.33", "C -4.29 -0.35 -0.18", "C -3.09 -2.52 -0.46", "C -3.07 0.35 -0.16", "C -1.83 -0.37 -0.54", "C -3.05 1.74 0.14", "C -0.63 -3.94 -0.46", "C -1.87 -1.84 -0.64", "C -0.65 -2.54 -0.64", "H -1.36 0.13 -1.40", "H -0.70 1.10 1.57", "H 1.30 -0.05 1.56", "H 0.79 -1.10 -1.39"]}, "run_times": ["relaxation with r²SCAN+rVV10 in our DFT code (2 atoms): 4 s on 8 vCPUs (AMD EPYC).", "starting structures, relaxed by the learned potential PET-MAD-S 1.6 (74 atoms): 76 s on 4 vCPUs (AMD EPYC).", "r²SCAN+rVV10 relaxations in our DFT code, with searches for lower electronic states, 19 runs (74 to 75 atoms): 94 to 354 s each on 16 vCPUs (AMD EPYC).", "a search for resting places and paths, by the learned potential PET-MAD-S 1.6 (75 atoms): 648 s on 8 vCPUs (AMD EPYC).", "r²SCAN+rVV10 climbing elastic band in our DFT code, with a search for lower electronic states at its top, 2 runs (75 atoms): 926 to 1,062 s each on 16 vCPUs (AMD EPYC).", "single points in our DFT code, with searches for lower electronic states, by r²SCAN+rVV10, rev-vdW-DF2, RPBE, 5 runs (1 to 75 atoms): 303 to 663 s each on 16 vCPUs (AMD EPYC, AMD EPYC 9755).", "HSE06+rVV10 single point in our DFT code, started from r²SCAN+rVV10's, with searches for lower electronic states, 4 runs (1 to 75 atoms): 30 to 45 s each on one H200.", "single points in our DFT code, with searches for lower electronic states, by r²SCAN+rVV10 (74 atoms): 190 s on 16 vCPUs (AMD EPYC).", "r²SCAN+rVV10 relaxation of the solid metal in our DFT code (1 atoms): 8 s on 8 vCPUs (AMD EPYC)."]}